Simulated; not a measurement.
{"formula": "SnSe2", "space_group": "P-3m1", "property": "relaxed structure and ground state", "method": {"name": "MS2", "program": "VASP 6.6.1", "in_general": "The crystal is relaxed with density functional theory in VASP, a plane-wave PAW code, using MS2, a meta-GGA functional, with spin. DFT starts from a learned potential's guess (PET-MAD or PET-OMat) where that lies near the starting structure, and from the starting structure too where the guess goes far. A few collinear magnetic orders are tried wherever a moment survives, and the relaxation keeps the starting symmetry unless such an order lowers it. All this is at 0 K, for perfectly ordered crystals, without zero-point energy, spin–orbit coupling, a Hubbard U or long-range dispersion forces. VASP gives the energies, forces and stresses, and our own optimiser moves the atoms and the cell, with the stress corrected for the finite cutoff. In our tests, runs on one structure settled in states up to 0.17 eV per atom apart, and volumes were up to 8% too small."}, "structure": {"cell": {"a": 3.819, "c": 6.624}, "sites": [["Sn", "1a", 0, 0, 0], ["Se", "2d", "1/3", "2/3", 0.2371]], "relaxed_in": "MS2", "starting_structure": "a measured one from the Crystallography Open Database", "before_relaxation": {"space_group": "P-3m1", "cell": {"a": 3.811, "c": 6.136}, "sites": [["Sn", "1a", 0, 0, 0], ["Se", "2d", "1/3", "2/3", 0.249]]}}, "values": {"volume_Å3_per_atom": 27.89, "density_g_per_cm3": 5.49, "formation_energy_eV_per_atom": -0.389, "band_gap_eV": 1.01, "least_direct_gap_eV": 1.44, "magnetic_order": "none"}, "measured": ["Measured at an unlisted temperature: a = 3.811 Å and c = 6.136 Å (Liu and Chang, Journal of Alloys and Compounds, 1992; COD 1548807). The relaxed volume is 8.4% larger. In the measured cell, the relaxed fractional coordinates put every atom within 0.08 Å of its measured place."], "notes_on_the_results": {"notes": ["Relaxed SnSe₂: space group P-3m1, 3 atoms in the primitive cell, 27.89 Å³ per atom, 5.49 g/cm³", "Neighbours: Sn has 6 Se at 2.71 Å [SnSe₆ octahedron]. Se has 3 Sn at 2.71 Å. The shortest Sn–Sn distance is 3.82 Å.", "The strongest bonds, judged by their lengths, form layers, and the shortest contact between those is Se–Se at 4.12 Å.", "Formation energy: −0.389 eV per atom, from white Sn (space group I4_1/amd; MS2 puts this form 43 meV per atom lower than grey Sn) and trigonal Se (space group P3_121).", "Magnetism: no moments survive from a start with parallel spins.", "Band gap (MS2): 1.01 eV, indirect, from a point near k = (0.14, 0, 0.15) to a point near k = (0, 0.48, 0.38). The least direct gap is 1.44 eV, at a point near k = (0, 0.48, 0.3). Here k is in the reciprocal axes of the conventional cell."]}, "run_times": {"this_calculation": ["VASP, MS2 single point (3 atoms, 75 k-points, spin-polarised, light settings): 33 s on 4 vCPUs (AMD EPYC).", "The learned potential PET-OMat, finite-difference Hessian to precondition DFT's relaxation, 2 runs (3 atoms): 10 s each on 4 vCPUs (AMD EPYC).", "VASP, MS2 relaxation, 2 runs (3 atoms): 2.3 min (288 k-points, 3 steps) and 2.4 min (75 k-points, 4 steps) on 4 vCPUs (AMD EPYC).", "VASP, MS2 single point with band energies (3 atoms, 144 k-points, bands at 223 k-points): 3.8 min on 4 vCPUs (AMD EPYC).", "Together these used 37 vCPU-minutes."]}}